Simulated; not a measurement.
{"formula": "Tl2PtI5", "space_group": "Fmmm", "property": "optical response and colour of a metal", "method": {"name": "r²SCAN+rVV10", "program": "dft", "known_error": "In our tests on 21 metals, its reflectance near 633 nm missed the measured one by 4 percentage points in the median, but by 19 to 28 in copper, TiN and AuAl₂, and in an earlier test by 38 in VN."}, "notes": ["The spectrum is that of independent particles, without local fields or spin–orbit coupling. The free electrons' damping isn't calculated, but taken as 0.1 eV. The transitions between bands are smeared by 0.1 eV, and their lifetimes, which would smooth peaks and dips, are left out.", "A reflectance is a flat surface's at normal incidence, and the colour is that of its mirror reflection in daylight. They and ε are means over polarisations. The film is free-standing and has that mean ε, and the sunlight is AM1.5G. The sphere is far smaller than the wavelength, and a value for a range is a mean over photon energy. The dip is the lowest clear local minimum from 390 to 750 nm, and its place is only rough.", "The lowest plasmon is taken as the first energy at which ε₁ rises through zero with an ε₂ under 2, or under 5 if that zero is sharp. The strongest peak of energy loss can lie far higher."], "caution": "Some of these results are doubtful; see the notes after them.", "values": {"unscreened_plasma_energy_of_free_electrons_eV": 2.27, "least_unscreened_plasma_energy_over_polarisations_eV": 0.06, "polarisation_of_plasmon_and_onset": "along a", "lowest_plasmon_eV": 1.44, "interband_onset_eV": 1.34, "width_of_clear_window_above_plasmon_eV": 0.0, "reflectance_percent": {"450 nm": 22, "550 nm": 20, "633 nm": 23, "650 nm": 23}, "permittivity_at_633_nm": {"ε1": 7.1, "ε2": 3.0}, "dip_in_reflectance": {"wavelength_nm": 500, "reflectance_percent": 18}, "interband_ε2": {"0.5 eV": 0.01, "0.75 eV": 0.06, "1 eV": 0.34, "1.25 eV": 0.73, "1.5 eV": 1.1, "2 eV": 3.2, "3 eV": 3.2, "5 eV": 4.0}, "colour_CIELAB": {"L*": 52, "a*": 7, "b*": -2, "C*": 7}, "sunlight_absorbed_by_an_opaque_piece_percent": 72, "daylight_through_a_10_nm_film_percent": 70, "width_of_hyperbolic_range_eV": 1.0, "absorption_of_a_small_sphere_in_water_um2_per_um3": {"400 to 700 nm": 6.5, "700 to 1350 nm": 9.1}, "mean_interband_ε2_from_800_to_2500_nm": 0.45}, "structure": {"cell": {"a": 5.754, "b": 13.123, "c": 16.613}, "sites": [["Tl", "8i", 0, 0, 0.3098], ["Pt", "4a", 0, 0, 0], ["I", "4b", 0, 0, 0.5], ["I", "16m", 0, 0.1417, 0.1157]], "relaxed_in": "r²SCAN+rVV10", "starting_structure": "a calculated one from the Alexandria database"}, "ground_state": {"method": "r²SCAN+rVV10", "program": "dft", "energy_above_hull_meV_per_atom": 111, "magnetic_order": "none"}, "notes_on_the_results": {"notes": ["The free electrons' plasma energy is 2.27 eV (3.9 along a, 0.2 along b and 0.1 along c). The plasmon is given for light polarised along a, where the crystal conducts best. With the transitions between bands, the lowest plasmon lies at 1.44 eV, where that polarisation's ε₁ rises through zero and ε₂, with the free electrons' part, is 1.9. By axis, the lowest plasmons are: 1.44 eV along a, none under 8 eV along b and 5.20 eV along c.", "Up to 8 eV, the mean ε₂ of the transitions between bands has local peaks of 3.7 at 2.1 eV, 11 at 4.2 eV and 4.3 at 5.8 eV. For light polarised along a, the ε₂ of the transitions between bands first reaches 1 at 1.34 eV. It is over 1 at the plasmon, so no clear window, in which it would stay under 1, opens there.", "At 633 nm, by axis, ε is 2.2 + 2.7i along a, 7.2 + 1.3i along b and 12 + 5.0i along c. Depending on the polarisation, it reflects 14% along a, 21% along b and 33% along c, a contrast of 18 points by the unrounded values.", "Between 0.5 and 5 eV, a small sphere of it in water absorbs with its most prominent peak at 4.92 eV, where its cross-section for each volume is 79 μm² per μm³ and ε is −2.2 + 4.9i for the polarisation that absorbs most. The sphere's plasmon needs ε₁ near −3.5 and a small ε₂.", "From 0.3 eV, the lowest energy that is looked at, to 1.30 eV the crystal is hyperbolic: ε₁ is negative for one polarisation and positive for another, and in both larger in size than ε₂. The loss matters least at 0.78 eV, where ε is −18 + 3.3i along a, 6.9 + 0.04i along b and 8.5 + 0.07i along c. Its upper end is set by the negative ε₁, and just beyond it ε is −1.5 + 1.6i along a.", "Local fields would change ε most for light polarised perpendicular to its layers. Its free electrons move almost only along one direction. Such a metal often opens a gap by a Peierls distortion, which needs a larger cell or less symmetry than the relaxation allows.", "The remaining notes are on the crystal's structure and ground state.", "In our runs, under 1% of the halogen-rich crystals that began from a measured structure were metals without moments. So the real crystal may distort, split its valences or take moments, and have a gap, though HSE06 seldom opened one in such a metal's own structure."]}, "run_times": {"this_property": ["r²SCAN+rVV10 single point with independent-particle optics (8 atoms, 192 k-points, 153 bands, k·p interpolation between the k-points): 3.1 min on 4 vCPUs (Intel Xeon)."]}}